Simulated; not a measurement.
{"formula": "La2SiO5", "space_group": "P2_1/c", "property": "point defect", "of": {"defect": "O vacancy", "site": ["O", "4e", 0.112, 0.1269, 0.9531]}, "method": {"name": "DD-RSH-CAM supercell at one k-point, with the atoms held where r²SCAN left them after a search in PBEsol, and corrected for its size", "program": "VASP 6.6.1, with our DFT code for the band gap and the permittivities, and pydefect 0.10.1 for the correction", "known_error": "Seven anion vacancies' levels were 0.2 eV from measured ones on average."}, "notes": ["Each charge's spin was chosen in PBEsol, at a k-point that splits degenerate levels, so a higher one may be the true one.", "In our tests on nine oxides of Zn, Cd or main-group metals, DD-RSH-CAM's gap was always wider than the measured one, by 0.7 eV on average. So this gap may be too wide, and levels may lie nearer one edge or both than is given.", "The remaining notes are on the crystal's structure and ground state.", "The gap in r²SCAN is typically 20 to 30% too narrow, by our tests."], "caution": "Some of these results are doubtful; see the notes after them.", "values": {"host_band_gap_eV": 7.71, "stable_charges": null, "transition_levels": [{"charges": "+2/+1", "above_valence_band_eV": 4.63, "below_conduction_band_eV": 3.08}, {"charges": "+1/0", "above_valence_band_eV": 5.82, "below_conduction_band_eV": 1.88}, {"charges": "0/-1", "above_valence_band_eV": 6.75, "below_conduction_band_eV": 0.96}, {"charges": "-1/-2", "above_valence_band_eV": null, "below_conduction_band_eV": null}]}, "structure": {"cell": {"a": 9.307, "b": 7.591, "c": 7.023, "beta": 108.86}, "sites": [["La", "4e", 0.0106, 0.125, 0.233], ["La", "4e", 0.3895, 0.1566, 0.0947], ["Si", "4e", 0.299, 0.5755, 0.0421], ["O", "4e", 0.112, 0.1269, 0.9531], ["O", "4e", 0.1207, 0.6313, 0.9944], ["O", "4e", 0.2916, 0.0725, 0.3674], ["O", "4e", 0.3656, 0.0372, 0.7515], ["O", "4e", 0.4087, 0.7412, 0.0529]], "relaxed_in": "r²SCAN", "starting_structure": "a calculated one from the Materials Project"}, "ground_state": {"method": "r²SCAN", "program": "our DFT code", "energy_above_hull_meV_per_atom": 0, "magnetic_order": "none"}, "notes_on_the_results": {"notes": ["Charges from +2 to −4 were calculated, in a supercell of 64 atoms whose images lie 9.7 Å apart. There, at one mean-value k-point, away from Γ, VASP relaxed 18 defect structures with PBEsol, and then, with r²SCAN, the best at each charge that the defect held. A relaxation stops, often at its first step in the second functional, once it is predicted to gain under 4 meV more in the first or 8 meV in the second, and that gain is counted. One that runs out of steps may have up to 50 meV left. The size correction (after Kumagai and Oba) uses a static permittivity of 13.3 to 15.9 by axis. Of three sites it is on the one that is lowest at a charge of +2, by 0.50 and 1.63 eV in PBEsol. Its other charges were started only there, and on another site its levels may differ. Of the five sites that O has, only three were calculated.", "VASP then ran DD-RSH-CAM on seven of the defect's structures and on the perfect cell, with the atoms held. Those are the states that were stable in r²SCAN or might become so, and the hybrid hasn't tested any other charge. The valence-band top is the perfect cell's highest level, moved by r²SCAN's step from its k-point to the true top, and the gap of 7.7 eV is DD-RSH-CAM's by our DFT code. DD-RSH-CAM's share of exact exchange falls from 100% at short range to 28% at long range, which is the inverse of the crystal's electronic permittivity, and is half way between at 0.3 Å.", "The study in r²SCAN has these doubts. A charge more negative than −2 would be unusual for this defect, and isn't counted. Its last electrons may be trapped on the host's atoms beside it. At a charge of −2 the electron settles on La, whose empty 4f levels r²SCAN puts too low, so that charge's energy and levels aren't settled. A separate search, for the crystal's neutral vacancies, which our DFT code relaxed from a learned potential's guesses, found this defect lower, with a formation energy at the valence-band top of 0.73 eV at a charge of 0, though perhaps on another site. So a stable charge or a level may be missing or wrong here. Whether a charge more negative than −1 is stable isn't known, since that turns on an energy that this method can't give. The hybrid ran only on its structures, so a level beside a charge of −2 and −3 isn't settled here either.", "As the Fermi level rises through the gap, the defect's charge seems to go from +2 to +1, then 0, then −1, then −2, then −3, then −4. (+2/+1) lies 4.63 eV above the valence-band top and 3.08 eV below the conduction-band bottom. (+1/0) lies 5.82 eV above the valence-band top and 1.88 eV below the conduction-band bottom. (0/−1) lies 6.75 eV above the valence-band top and 0.96 eV below the conduction-band bottom. (−1/−2) isn't settled, and came out 6.89 eV above the valence-band top and 0.82 eV below the conduction-band bottom. (−2/−3) isn't settled, and came out 7.37 eV above the valence-band top and 0.34 eV below the conduction-band bottom. (−3/−4) isn't settled, and came out 7.49 eV above the valence-band top and 0.22 eV below the conduction-band bottom.", "Counting from the valence-band top, the study from r²SCAN's energies, in HSE06's gap of 6.2 eV, has (+2/+1) at 3.62 eV; (+1/0) at 4.86 eV; (0/−1) at 5.53 eV; (−1/−2) at 5.69 eV; (−2/−3) at 6.12 eV. That puts (+2/+1) 2.62 eV, (+1/0) 1.37 eV, (0/−1) 0.71 eV, (−1/−2) 0.54 eV and (−2/−3) 0.11 eV below HSE06's conduction-band bottom. Not all of that study's levels are settled.", "At a charge of +2, its 4 nearest La (at first 2.39 to 2.46 Å away) move about 0.25 Å outwards, and its nearest O (at first 2.88 Å away) moves about 0.25 Å inwards. At a charge of +1, with one unpaired electron and 79% of the atoms' spin on four La, its 4 nearest La (at first 2.39 to 2.46 Å away) move about 0.1 Å outwards, and its nearest O (at first 2.88 Å away) moves about 0.1 Å inwards. At a charge of 0, its 4 nearest La (at first 2.39 to 2.46 Å away) move about 0.05 Å outwards, and its nearest O (at first 2.88 Å away) moves about 0.05 Å inwards. At a charge of −1, with one unpaired electron and 62% of the atoms' spin on two La, its 4 nearest La (at first 2.39 to 2.46 Å away) move by under 0.05 Å on average, and its nearest O (at first 2.88 Å away) moves about 0.05 Å inwards. At a charge of −2, with two unpaired electrons and 41% of the atoms' spin on one La, its 4 nearest La (at first 2.39 to 2.46 Å away) move about 0.05 Å inwards, and its nearest O (at first 2.88 Å away) moves by under 0.05 Å on average.", "Much of the conduction-band bottom lies on La, whose 4f levels r²SCAN misplaces, so the defect's levels are less sure than usual. That near the conduction-band bottom, and at so high a charge, (−3/−4) may not lie in the gap at all, given the error of the correction for the cell's size.", "The remaining notes are on the crystal's structure and ground state.", "Learned potentials relaxed some other structures of this formula and put them higher, and DFT didn't calculate them, so one may still be lower."]}, "run_times": {"this_property": ["Our DFT code, r²SCAN DFPT permittivity and Born charges with their ground state (32 atoms, 24 k-points, further k-points of its own for the field's response): 19 s on 16 vCPUs (AMD EPYC).", "Our DFT code, RPA@r²SCAN dielectric matrix at one q-point with its ground state (32 atoms, 2 k-points, 1,959 empty bands, 150 eV screening cutoff): 80 s on 16 vCPUs (AMD EPYC).", "Our DFT code, DD-RSH-CAM single point (32 atoms, 12 k-points): 1.9 min on 16 vCPUs (AMD EPYC).", "Our DFT code, DD-RSH-CAM's screened stand-in single point with band energies (32 atoms, 12 k-points, bands at 4 k-points): 3.3 min on 16 vCPUs (AMD EPYC).", "Our DFT code, r²SCAN single point (32 atoms, 24 k-points): 11 s on 4 vCPUs (AMD EPYC).", "Our DFT code, HSE06 single point with band energies (32 atoms, 12 k-points, bands at 4 k-points): 3.3 min on 16 vCPUs (AMD EPYC).", "Our DFT code, r²SCAN single point with band energies (32 atoms, 54 k-points, bands at 4 k-points): 13 s on 16 vCPUs (Intel Xeon).", "Our DFT code, r²SCAN DFPT Γ-point phonons, permittivity and Born charges with their ground state (32 atoms, 24 k-points, further k-points of its own for the field's response): 65 s on 16 vCPUs (AMD EPYC).", "pydefect, finite-size charge corrections, 28 runs: 2 to 3 s each on 4 vCPUs, summing to 67 s.", "Its runs, timed or not, include those on the perfect crystal, and the semilocal search for the defect's structures."]}}